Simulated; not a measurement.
{"formula": "Y6TaO12", "space_group": "R-3", "property": "electric field gradients and quadrupole couplings", "method": {"name": "r²SCAN", "program": "dft", "known_error": "In our tests on 74 crystals, none a known magnet or with a U, 83 quadrupole couplings lay typically 10% from the measured ones, but small ones can be far off, and in four salts with nearly degenerate d orbitals Fe's Mössbauer splittings were mostly 1.6 to 3 times too large."}, "notes": ["The gradients are for atoms at rest. Vzz is the tensor's principal value of largest size. A coupling is the size of eQVzz/h, for the isotope's tabulated quadrupole moment Q (Stone, IAEA, INDC(NDS)-0833, 2021). A site's number counts its element's sites in the structure's order.", "Spin–orbit coupling is left out, which can move the gradients at and beside Ta. In our tests it moved some heavy elements' by next to nothing, and Bi's in Bi₂Se₃ by over half.", "The remaining notes are on the crystal's structure and ground state.", "Where the moments lie on non-metals, the gap in r²SCAN can be far narrower than a hybrid functional's.", "r²SCAN can choose the wrong magnetic order, or give one to a crystal that really has none."], "caution": "Some of these results are doubtful; see the notes after them.", "values": {"sites": {"Y": {"Vzz_1e21_V_per_m2": -8.19, "asymmetry": 0.67}, "Ta": {"Vzz_1e21_V_per_m2": 25.7, "asymmetry": 0.32, "isotope": "181Ta", "quadrupole_coupling_size_MHz": 1974, "highest_NQR_line_MHz": 419}, "O1": {"Vzz_1e21_V_per_m2": 10.9, "asymmetry": 0.18, "isotope": "17O", "quadrupole_coupling_size_MHz": 6.76, "highest_NQR_line_MHz": 2.01}, "O2": {"Vzz_1e21_V_per_m2": -1.44, "asymmetry": 0.99, "isotope": "17O", "quadrupole_coupling_size_MHz": 0.89, "highest_NQR_line_MHz": 0.236}}}, "structure": {"cell": {"a": 9.79, "c": 9.299}, "sites": [["Y", "18f", 0.0513, 0.2607, 0.6499], ["Ta", "3a", 0, 0, 0], ["O", "18f", 0.04, 0.2255, 0.3996], ["O", "18f", 0.0403, 0.1919, 0.8891]], "relaxed_in": "r²SCAN", "starting_structure": "a calculated one from the Alexandria database"}, "ground_state": {"method": "r²SCAN", "program": "dft", "energy_above_hull_meV_per_atom": 20, "magnetic_order": "antiferromagnetic"}, "notes_on_the_results": {"notes": ["By Löwdin's projections, O1's p orbital along the axis of Vzz holds 1.40 electrons, and the two across it 1.73 each on average; O2's p orbital along the axis of Vzz holds 1.68 electrons, and the two across it 1.67 each on average. These counts move charge from anions to cations, so they compare only between sites with like neighbours, and to about 0.03 electron. They can explain a change of tens of percent in a gradient, but no smaller one.", "The gradients are those of the magnetic state, whose order, uneven filling of the orbitals or slight distortion can give a site a gradient or an asymmetry that the structure's symmetry forbids. Where it makes a site's atoms differ, the largest is given. Vzz runs from −2.5 to +10.9 at O1, from ±1.22 to 1.44 at O2 and from −8.19 to −7.39 at Y. An NQR line leaves out the hyperfine field of that order, which would split it.", "Where the asymmetry is near 1, Vzz's sign and axis say little.", "The remaining notes are on the crystal's structure and ground state.", "In its magnetic order, a distortion strains the crystal by up to 2.1% and shifts atoms by up to 0.08 Å, which is averaged out in the structure that is given."]}, "run_times": {"this_property": ["r²SCAN single point with electric field gradients (38 atoms, 216 k-points, spin-polarised): 1.7 min on 16 vCPUs (AMD EPYC).", "r²SCAN single point (38 atoms, 216 k-points, spin-polarised): 2.8 min on 16 vCPUs (AMD EPYC).", "Together these used 72 vCPU-minutes."]}}